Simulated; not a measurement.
{"material": "amorphous Si₃₆N₂₃H₂₁C₂₀ at 2.176 g/cm³", "family": "covalent amorphous films", "design": {"base": "Si", "second": "N", "second_percent": 23, "third": "C", "third_percent": 20, "fourth": "H", "fourth_percent": 21, "packing": 83}, "nominal_atomic_percent": {"C": 20.0, "H": 21.0, "N": 23.0, "Si": 36.0}, "method": "One cell of this glass, which learned potentials quenched from the melt and DFT then relaxed. One cell's values scatter about the glass's. Springs hindered gas molecules from forming while it was hot, and where there is Si they also hinder any O from bonding to C or H. The density is an input. So fast a quench leaves far more dangling bonds than a real film has, and the composition may really crystallise or unmix. VASP then calculated the cells in r²SCAN+rVV10 at one k-point, without spin. A cell counts as relaxed if no force is over 0.15 eV/Å. A learned potential proposes how the ions follow a strain or a field, and directions in which it slides are pinned. That can leave one cell's modulus a fifth too high. The moduli are Voigt's averages, an upper bound. Neighbours are counted within 0.4 Å of the sum of their covalent radii but not across four-membered rings, and their means are over the atoms other than hydrogen. The mean bond length averages each kind of bond's median, and leaves out bonds to hydrogen. The formation energy is from the elements' crystals and molecules, whose runs had their own cutoff and k-meshes, with no correction. The electrons' responses are plain r²SCAN's. The spectrum is of independent electrons on a finer mesh, with the empty bands raised by HSE06's shift. The index is at 633 nm, from ε∞ in a finite field, with that spectrum's dispersion. A defect's absorption can pull a cell's index below √ε∞.", "check_against_measurements": {"summary": "Against measurements on deposited films, at their measured densities, this method's mean error, and its root-mean-square error in a change, were: Young's modulus 15% high and 31% (9 cases, and 4 with no value); index 31% high and 76% (10 cases, and 7 with no value); dielectric constant κ 4% low and 23% (13 cases, and 1 with no value). Over amorphous materials of all sorts, they were 1% high and 2% for 50 bond lengths, and 1% high and 13% for 53 coordination numbers. The index did no better than predicting no change. No formation energy or thermal conductivity was compared.", "properties": {"Young's modulus": {"bar": "missed, with an error in a change of 31%, against a bar of 22% and 143% for predicting no change", "least_change_taken_as_resolved": "37%"}, "dielectric constant κ": {"bar": "missed, with an error in a change of 23%, against a bar of 15% and 40% for predicting no change", "least_change_taken_as_resolved": "27%"}, "mean bond length": {"bar": "missed, with an error in a change of 2.7% among films, against a bar of 2% and 22% for predicting no change", "least_change_taken_as_resolved": "4%"}, "mean coordination number": {"bar": "missed, with an error in a change of 13% (15% among films), against a bar of 10% and 69% for predicting no change", "least_change_taken_as_resolved": "17%"}}, "failed": {"refractive index": "an error in a change of 76%, against a bar of 3.5% and 18% for predicting no change"}}, "atoms_in_the_cell": {"C": 24, "H": 25, "N": 27, "Si": 43}, "density_g_per_cm3": 2.176, "youngs_modulus_gpa": 138.627, "mean_coordination": 3.713, "mean_bond_length_angstrom": 1.844, "formation_energy_ev_per_atom": -0.362, "pressure_gpa": -6.634, "bulk_modulus_gpa": 69.285, "shear_modulus_gpa": 59.419, "failures": [], "structure_from_the_learned_potential": {"cubic_cell_side_angstrom": 11.317, "positions_angstrom": {"C": [[9.114, 2.029, 5.009], [1.224, 5.405, 5.558], [7.804, 4.383, 3.586], [5.133, 6.002, 3.58], [7.915, 8.35, 8.025], [6.13, 4.125, 1.022], [10.046, 6.966, 7.077], [2.745, 2.638, 7.072], [5.896, 6.188, 9.126], [2.432, 5.503, 8.474], [7.28, 1.25, 2.691], [0.899, 11.221, 6.104], [9.44, 9.547, 5.528], [2.505, 4.128, 3.17], [3.464, 2.28, 0.874], [4.168, 4.609, 5.949], [9.782, 4.387, 6.281], [7.735, 0.246, 8.713], [2.449, 1.157, 3.746], [10.534, 0.044, 3.071], [10.327, 10.263, 8.746], [6.203, 10.115, 6.497], [7.305, 4.54, 0.099], [7.695, 7.582, 4.832]], "H": [[9.223, 5.079, 9.984], [7.409, 5.825, 6.864], [3.59, 6.678, 10.428], [0.983, 8.466, 9.802], [4.857, 5.421, 6.19], [1.586, 7.309, 2.545], [7.06, 3.666, 6.136], [8.14, 0.694, 7.79], [3.671, 10.076, 8.359], [1.824, 6.241, 5.165], [5.045, 1.866, 5.622], [6.65, 0.723, 3.426], [0.481, 9.379, 4.297], [8.059, 3.742, 0.087], [0.406, 8.919, 0.755], [6.698, 3.47, 8.969], [1.644, 10.416, 6.06], [5.427, 2.832, 7.735], [1.935, 6.456, 8.254], [5.981, 6.238, 8.03], [6.947, 0.913, 9.068], [1.633, 10.723, 1.97], [5.37, 9.43, 6.309], [3.067, 0.246, 3.74], [5.868, 11.13, 6.278]], "N": [[3.896, 10.534, 11.001], [6.019, 0.602, 11.3], [11.086, 4.397, 8.955], [10.078, 1.768, 10.211], [3.827, 1.199, 9.506], [6.144, 9.275, 9.683], [0.577, 1.619, 1.065], [10.968, 4.483, 3.239], [8.644, 5.249, 9.164], [4.929, 3.064, 3.39], [10.948, 1.775, 7.636], [9.417, 2.573, 1.868], [1.419, 4.41, 0.26], [1.485, 2.744, 9.768], [3.832, 5.351, 1.04], [9.046, 0.088, 0.484], [1.153, 6.573, 1.991], [1.407, 11.006, 9.251], [11.148, 9.669, 0.365], [6.676, 9.818, 1.1], [7.945, 7.561, 11.134], [7.046, 6.829, 1.987], [9.614, 5.638, 1.528], [10.473, 6.941, 4.085], [0.615, 2.671, 5.126], [9.06, 8.87, 2.322], [4.032, 3.94, 9.877]], "Si": [[4.405, 3.845, 0.275], [1.696, 2.659, 0.256], [9.994, 10.192, 1.591], [10.169, 1.679, 0.643], [3.391, 2.509, 2.791], [9.293, 8.207, 4.099], [3.135, 10.92, 9.439], [2.198, 5.215, 1.628], [6.528, 3.14, 2.66], [5.321, 5.696, 1.866], [8.286, 3.637, 5.279], [4.195, 4.576, 4.08], [9.64, 8.842, 7.488], [7.038, 4.762, 9.572], [0.976, 0.614, 2.51], [2.47, 4.585, 6.772], [10.905, 10.475, 4.792], [1.295, 4.598, 9.778], [10.755, 5.999, 5.637], [7.623, 8.413, 1.356], [8.114, 7.096, 6.619], [6.917, 6.237, 3.735], [7.231, 0.213, 1.149], [9.097, 1.404, 3.342], [4.049, 5.687, 9.451], [11.095, 2.648, 9.082], [0.989, 4.082, 4.222], [0.274, 0.114, 7.865], [4.332, 0.963, 11.162], [9.248, 0.201, 9.793], [6.919, 9.904, 8.208], [10.915, 6.101, 2.626], [9.854, 5.249, 7.943], [7.046, 7.742, 9.62], [8.137, 6.073, 0.765], [10.471, 2.625, 6.044], [9.417, 4.154, 2.548], [7.479, 9.597, 5.124], [3.094, 2.604, 8.926], [0.329, 9.781, 9.979], [1.785, 1.533, 5.567], [5.613, 10.166, 11.038], [4.552, 2.894, 6.554]]}}, "structure_relaxed_by_dft": {"cubic_cell_side_angstrom": 11.317, "positions_angstrom": {"C": [[9.108, 2.042, 5.012], [1.229, 5.397, 5.566], [7.804, 4.386, 3.578], [5.125, 5.999, 3.567], [7.903, 8.356, 8.008], [6.139, 4.123, 1.029], [10.034, 6.959, 7.091], [2.752, 2.643, 7.058], [5.897, 6.194, 9.151], [2.42, 5.501, 8.496], [7.267, 1.272, 2.686], [0.919, 11.215, 6.118], [9.459, 9.551, 5.56], [2.502, 4.117, 3.158], [3.465, 2.274, 0.865], [4.173, 4.627, 5.959], [9.783, 4.393, 6.283], [7.726, 0.255, 8.72], [2.449, 1.152, 3.747], [10.524, 0.04, 3.083], [10.314, 10.267, 8.74], [6.203, 10.156, 6.497], [7.309, 4.512, 0.095], [7.692, 7.543, 4.82]], "H": [[9.223, 4.94, 9.987], [7.38, 5.838, 6.901], [3.574, 6.715, 10.425], [0.945, 8.438, 9.809], [4.853, 5.461, 6.151], [1.591, 7.335, 2.514], [7.05, 3.717, 6.135], [8.156, 0.691, 7.796], [3.676, 10.045, 8.345], [1.843, 6.223, 5.163], [5.084, 1.886, 5.631], [6.636, 0.737, 3.415], [0.528, 9.402, 4.276], [8.069, 3.715, 0.068], [0.435, 8.948, 0.762], [6.674, 3.472, 8.929], [1.667, 10.409, 6.076], [5.43, 2.845, 7.768], [1.923, 6.459, 8.273], [5.971, 6.213, 8.051], [6.931, 0.931, 9.051], [1.634, 10.713, 1.984], [5.409, 9.422, 6.293], [3.055, 0.23, 3.731], [5.796, 11.153, 6.289]], "N": [[3.902, 10.529, 10.995], [6.022, 0.597, 11.302], [11.086, 4.39, 8.956], [10.091, 1.762, 10.217], [3.816, 1.187, 9.499], [6.166, 9.285, 9.691], [0.577, 1.611, 1.068], [10.971, 4.495, 3.242], [8.652, 5.198, 9.184], [4.932, 3.07, 3.383], [10.95, 1.781, 7.631], [9.426, 2.569, 1.878], [1.424, 4.403, 0.26], [1.488, 2.742, 9.76], [3.843, 5.343, 1.027], [9.048, 0.085, 0.494], [1.157, 6.571, 1.998], [1.406, 10.984, 9.254], [11.146, 9.678, 0.376], [6.684, 9.811, 1.107], [7.945, 7.557, 11.128], [7.026, 6.808, 1.969], [9.612, 5.635, 1.537], [10.483, 6.957, 4.101], [0.617, 2.664, 5.117], [9.07, 8.846, 2.326], [4.034, 3.932, 9.865]], "Si": [[4.419, 3.831, 0.271], [1.699, 2.65, 0.258], [9.992, 10.184, 1.612], [10.165, 1.664, 0.65], [3.397, 2.498, 2.79], [9.264, 8.207, 4.141], [3.141, 10.897, 9.43], [2.205, 5.213, 1.627], [6.543, 3.145, 2.668], [5.335, 5.704, 1.85], [8.284, 3.654, 5.277], [4.188, 4.577, 4.072], [9.635, 8.847, 7.453], [7.031, 4.752, 9.568], [0.968, 0.608, 2.52], [2.469, 4.591, 6.778], [10.917, 10.461, 4.811], [1.29, 4.585, 9.785], [10.761, 6.003, 5.644], [7.632, 8.402, 1.359], [8.079, 7.108, 6.59], [6.921, 6.213, 3.739], [7.223, 0.211, 1.166], [9.083, 1.392, 3.353], [4.049, 5.697, 9.463], [11.094, 2.645, 9.079], [0.992, 4.084, 4.222], [0.272, 0.108, 7.87], [4.333, 0.952, 11.155], [9.243, 0.209, 9.782], [6.909, 9.919, 8.185], [10.912, 6.118, 2.638], [9.845, 5.26, 7.945], [7.057, 7.754, 9.6], [8.148, 6.065, 0.742], [10.467, 2.629, 6.041], [9.421, 4.151, 2.558], [7.461, 9.798, 5.007], [3.11, 2.604, 8.917], [0.311, 9.773, 9.976], [1.797, 1.533, 5.58], [5.625, 10.165, 11.04], [4.58, 2.916, 6.562]]}}, "run_times": ["melt and quenches on learned NEPs in LAMMPS, and an anneal on PET-MAD-S 1.6, 6 runs (117 to 119 atoms): 3,265 to 6,068 s each on 4 vCPUs (AMD EPYC, Intel Xeon).", "r²SCAN+rVV10 relaxation in VASP, 6 runs (117 to 119 atoms): 298 to 1,849 s each on 16 vCPUs (AMD EPYC, Intel Xeon).", "r²SCAN response to a field in VASP, 4 runs (117 to 119 atoms): 763 to 2,461 s each on 16 vCPUs (AMD EPYC, Intel Xeon).", "r²SCAN response to a field in VASP (again, by damped steps, as the Born charges had missed their sum rule), 3 runs (117 to 119 atoms): 1,363 to 3,384 s each on 16 vCPUs (AMD EPYC, Intel Xeon).", "r²SCAN+rVV10 force constants in VASP, 4 runs (117 to 119 atoms): 525 to 1,214 s each on 16 vCPUs (AMD EPYC, Intel Xeon).", "r²SCAN+rVV10 elastic constants in VASP, 6 runs (117 to 119 atoms): 884 to 1,805 s each on 16 vCPUs (AMD EPYC, Intel Xeon).", "HSE06 levels in VASP, 4 runs (117 to 119 atoms): 138 to 283 s each on 16 vCPUs (AMD EPYC).", "r²SCAN optical spectrum in VASP, 4 runs (117 to 119 atoms): 431 to 720 s each on 16 vCPUs (AMD EPYC, Intel Xeon)."]}